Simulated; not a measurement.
{"formula": "KInS2", "space_group": "C2/c", "property": "formation and cohesive energy", "units": {"formation energy": "eV per atom", "cohesive energy": "eV per atom"}, "notes": ["The measured volume is a single paper's, mostly at room temperature, and other papers' can differ from it by 1 or 2%.", "These energies are for 0 K, without zero-point motion, and without spin–orbit coupling unless their method names it.", "The starting structure is a measured one from the Crystallography Open Database, with 32 atoms in the primitive cell.", "A method without structure_from relaxed the crystal itself. Its time sums all of its runs on this crystal, with any search of magnetic orders. A method with structure_from starts from that ground state, whose runs its time leaves out, and so does one with relaxed_again_from, which then relaxes the crystal by its own method. Runs on elements and free atoms, which many crystals share, are mostly left out too. Machines differ, so like runs' times can differ severalfold. K-points are counted before symmetry."], "calculated": {"the local density approximation": [{"method": "LDA", "program": "our DFT code", "notes": ["Its PAW files were made for PBE, and in tests two programs' LDA formation energies typically differed by 0.01 eV per atom, and by 0.02 in oxides."], "values": {"formation energy": -0.984}, "volume_above_measured_percent": -5.9, "vCPU_hours": 0.35, "longest_run": "Our DFT code, LDA single point (32 atoms, 16 k-points, spin-polarised): 26 s on 16 vCPUs (Intel Xeon)"}], "GGAs": [{"method": "BLYP", "program": "our DFT code", "values": {"formation energy": -1.018}, "volume_above_measured_percent": 11.8, "vCPU_hours": 0.39, "longest_run": "Our DFT code, BLYP single point (32 atoms, 12 k-points, spin-polarised): 58 s on 4 vCPUs (Intel Xeon)"}, {"method": "PBE", "program": "VASP 6.6.1", "values": {"formation energy": -0.957}, "volume_above_measured_percent": 5.1}, {"method": "PBE", "program": "our DFT code", "values": {"formation energy": -0.96}, "volume_above_measured_percent": 5.4, "vCPU_hours": 0.38, "longest_run": "Our DFT code, PBE single point (32 atoms, 12 k-points, spin-polarised): 57 s on 4 vCPUs (Intel Xeon)"}, {"method": "PBEsol", "program": "our DFT code", "values": {"formation energy": -0.958}, "volume_above_measured_percent": -0.5, "vCPU_hours": 0.28, "longest_run": "Our DFT code, PBEsol single point (32 atoms, 12 k-points, spin-polarised): 56 s on 4 vCPUs (Intel Xeon)"}, {"method": "PBEsol", "program": "VASP 6.6.1", "values": {"formation energy": -0.956}, "volume_above_measured_percent": -0.6}, {"method": "revPBE", "program": "our DFT code", "values": {"formation energy": -0.929}, "volume_above_measured_percent": 10.8, "vCPU_hours": 0.3, "longest_run": "Our DFT code, revPBE single point (32 atoms, 12 k-points, spin-polarised): 56 s on 4 vCPUs (Intel Xeon)"}, {"method": "RPBE", "program": "our DFT code", "values": {"formation energy": -0.931}, "volume_above_measured_percent": 12.0, "vCPU_hours": 0.39, "longest_run": "Our DFT code, RPBE single point (32 atoms, 12 k-points, spin-polarised): 57 s on 4 vCPUs (Intel Xeon)"}], "GGAs with dispersion forces": [{"method": "BEEF-vdW", "program": "VASP 6.6.1", "values": {"formation energy": -0.998}, "volume_above_measured_percent": 6.5}, {"method": "optB86b-vdW", "program": "VASP 6.6.1", "values": {"formation energy": -1.011}, "volume_above_measured_percent": 0.1}, {"method": "optB88-vdW", "program": "VASP 6.6.1", "values": {"formation energy": -1.05}, "volume_above_measured_percent": 1.3}, {"method": "PBE+D3", "program": "our DFT code", "values": {"formation energy": -0.999}, "volume_above_measured_percent": -0.4, "vCPU_hours": 0.36, "longest_run": "Our DFT code, PBE+D3 single point (32 atoms, 12 k-points, spin-polarised): 53 s on 4 vCPUs (Intel Xeon)"}, {"method": "rev-vdW-DF2", "program": "VASP 6.6.1", "values": {"formation energy": -1.0}, "volume_above_measured_percent": 0.6}, {"method": "revPBE+D3", "program": "our DFT code", "values": {"formation energy": -1.014}, "volume_above_measured_percent": -0.7, "vCPU_hours": 0.4, "longest_run": "Our DFT code, revPBE+D3 single point (32 atoms, 12 k-points, spin-polarised): 57 s on 4 vCPUs (Intel Xeon)"}, {"method": "rVV10", "program": "VASP 6.6.1", "values": {"formation energy": -1.001}, "volume_above_measured_percent": 1.9}, {"method": "vdW-DF-cx", "program": "VASP 6.6.1", "values": {"formation energy": -0.99}, "volume_above_measured_percent": 0.1}, {"method": "vdW-DF2", "program": "VASP 6.6.1", "values": {"formation energy": -1.067}, "volume_above_measured_percent": 8.3}, {"method": "vdW-DF3-opt2", "program": "VASP 6.6.1", "values": {"formation energy": -1.0}, "volume_above_measured_percent": -0.4}], "meta-GGAs": [{"method": "LAK", "program": "VASP 6.6.1", "values": {"formation energy": -1.24}, "volume_above_measured_percent": 2.6}, {"method": "MS2", "program": "VASP 6.6.1", "values": {"formation energy": -1.051}, "volume_above_measured_percent": 1.6}, {"method": "revTPSS", "program": "VASP 6.6.1", "notes": ["In our tests this functional took one or more elements, which it isn't run on, to energies that seem too low by over 0.1 eV per atom. A compound could do the same."], "values": {"formation energy": -0.987}, "volume_above_measured_percent": 3.0}, {"method": "r²SCAN", "program": "our DFT code", "values": {"formation energy": -1.166, "cohesive energy": 3.46}, "volume_above_measured_percent": 1.8, "vCPU_hours": 0.43, "longest_run": "Our DFT code, r²SCAN single point with band energies (32 atoms, 12 k-points, bands at 42 k-points): 18 s on 16 vCPUs (AMD EPYC)"}, {"method": "r²SCAN", "program": "VASP 6.6.1", "values": {"formation energy": -1.169, "cohesive energy": 3.45}, "volume_above_measured_percent": 1.7}, {"method": "r²SCAN", "program": "ABINIT 10.8.3", "values": {"formation energy": -1.169}, "volume_above_measured_percent": 2.0}, {"method": "r²SCAN+D3", "program": "our DFT code", "values": {"formation energy": -1.18}, "volume_above_measured_percent": -0.7, "vCPU_hours": 0.38, "longest_run": "Our DFT code, r²SCAN+D3 single point (32 atoms, 48 k-points): 32 s on 16 vCPUs (Intel Xeon)"}, {"method": "r²SCAN+D4", "program": "our DFT code", "values": {"formation energy": -1.161}, "volume_above_measured_percent": 0.2, "vCPU_hours": 0.53, "longest_run": "Our DFT code, r²SCAN+D4 single point with band energies (32 atoms, 12 k-points, bands at 15 k-points): 27 s on 16 vCPUs (Intel Xeon)"}, {"method": "r²SCAN+rVV10", "program": "our DFT code", "values": {"formation energy": -1.162, "cohesive energy": 3.59}, "volume_above_measured_percent": -0.7, "vCPU_hours": 0.46, "longest_run": "Our DFT code, r²SCAN+rVV10 relaxation (32 atoms, 12 k-points, 6 steps): 34 s on 16 vCPUs (Intel Xeon)"}, {"method": "SCAN", "program": "VASP 6.6.1", "values": {"formation energy": -1.154}, "volume_above_measured_percent": 0.5}], "hybrid functionals": [{"method": "B3LYP", "program": "our DFT code", "values": {"formation energy": -1.139}, "volume_above_measured_percent": 7.4, "vCPU_hours": 1.3, "longest_run": "Our DFT code, B3LYP relaxation (32 atoms, 9 k-points, 5 steps): 68 s on 32 vCPUs (Intel Xeon)"}, {"method": "HSE06", "program": "our DFT code", "values": {"formation energy": -1.075}, "volume_above_measured_percent": 2.8, "vCPU_hours": 1.2, "longest_run": "Our DFT code, HSE06 relaxation (32 atoms, 9 k-points, 4 steps): 41 s on 32 vCPUs (AMD EPYC)"}, {"method": "HSE06", "program": "VASP 6.6.1", "values": {"formation energy": -1.076}, "volume_above_measured_percent": 2.9}, {"method": "HSE06+D3", "program": "our DFT code", "values": {"formation energy": -1.127}, "volume_above_measured_percent": -4.2, "vCPU_hours": 1.2, "longest_run": "Our DFT code, r²SCAN+rVV10 single point with band energies (32 atoms, 16 k-points, bands at 51 k-points): 53 s on 16 vCPUs (Intel Xeon)"}, {"method": "HSEsol", "program": "our DFT code", "values": {"formation energy": -1.08}, "volume_above_measured_percent": -1.0, "vCPU_hours": 6.1, "longest_run": "Our DFT code, HSEsol relaxation (32 atoms, 9 k-points, 4 steps): 8.3 min on 32 vCPUs (AMD EPYC)"}, {"method": "PBE0", "program": "our DFT code", "values": {"formation energy": -1.094}, "volume_above_measured_percent": 2.6, "vCPU_hours": 1.6, "longest_run": "Our DFT code, PBE0 relaxation (32 atoms, 9 k-points, 4 steps): 74 s on 32 vCPUs (Intel Xeon)"}, {"method": "r²SCAN0", "program": "our DFT code", "values": {"formation energy": -1.226}, "volume_above_measured_percent": 0.7, "vCPU_hours": 1.5, "longest_run": "Our DFT code, r²SCAN0 single point with band energies (32 atoms, 12 k-points, bands at 1 k-point): 57 s on 32 vCPUs (Intel Xeon)"}, {"method": "r²SCANh", "program": "our DFT code", "values": {"formation energy": -1.191}, "volume_above_measured_percent": 1.3, "vCPU_hours": 1.1, "longest_run": "Our DFT code, r²SCANh relaxation (32 atoms, 9 k-points, 4 steps): 36 s on 32 vCPUs (AMD EPYC)"}]}, "without_a_value": [{"methods": ["AM05 in VASP"], "why": "It ran, and gave no value of this that we count. Its report says: Elemental S couldn't be calculated in AM05, so there is no formation energy."}, {"methods": ["r²SCAN-L in VASP"], "why": "Our set-up doesn't run it."}, {"methods": ["OFR2 in VASP"], "why": "Our set-up doesn't run it."}], "notes_on_the_results": {"notes_on_several_methods": [{"methods": ["PBE+D3", "revPBE+D3", "rVV10", "r²SCAN+D3", "r²SCAN+D4", "HSE06+D3"], "note": "Its formation energy is from bcc K (space group Im-3m), fcc In (space group Fm-3m, not its usual form) and orthorhombic S₈ (space group Fddd)."}]}}